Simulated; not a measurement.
{"formula": "I", "space_group": "Cmce", "property": "sound speeds, the Debye temperature, and rough estimates of the thermal conductivity", "method": {"name": "Christoffel's equation for sound, starting from the crystal as relaxed in PBEsol", "program": "dft", "run_in": "PBEsol", "by_quantity": ["Debye temperature, longitudinal speed of sound, transverse speed of sound: PBEsol, from the elastic constants"], "in_general": "The elastic constants, from strained cells in the ground state's own method, give the speeds and the Debye temperature. Cahill's model gives the conductivity of a glass, and Slack's formula a rough one for the crystal, with no scattering calculated and the anharmonicity guessed from Poisson's ratio. In our test on 51 measured crystals, with r²SCAN's elastic constants, Slack's was typically off by a factor of 2.6, either way. The ground state's own program gives the stresses. Our own scripts fit the elastic constants to them, and apply the published formulas.", "caveats": ["PBEsol has no long-range dispersion forces, so any speed that rests on contacts between neutral layers, chains or molecules is unsure."]}, "notes": ["PBEsol has no long-range dispersion forces, so any speed that rests on contacts between neutral layers, chains or molecules is unsure."], "values": {"longitudinal_sound_speed_of_a_polycrystal_in_km/s": 2.17, "shear_sound_speed_of_a_polycrystal_in_km/s": 1.31, "Debye_mean_of_the_sound_speeds_in_km/s": 1.19, "highest_sound_speed_in_any_direction_in_km/s": 3.68, "lowest_sound_speed_in_any_direction_in_km/s": 0.68, "acoustic_impedance_of_a_polycrystal_in_MRayl": 11.5, "Debye_temperature_from_the_elastic_constants_in_K": 104, "least_lattice_thermal_conductivity_at_300_K_by_Cahill's_model_in_W/(m_K)": 0.23, "lattice_thermal_conductivity_at_300_K_by_Slack's_formula_in_W/(m_K)": 1.2}, "structure": {"cell": {"a": 7.506, "b": 4.389, "c": 9.63}, "sites": [["I", "8f", 0, 0.1735, 0.1228]], "relaxed_in": "PBEsol", "starting_structure": "a measured one from the Crystallography Open Database"}, "notes_on_the_results": {"notes": ["Sound, from the elastic constants by the DFT code's PBEsol: in a polycrystal 2.17 km/s lengthwise and 1.31 in shear, from a bulk modulus of 12.8 GPa, a shear modulus of 9.1 GPa and a density of 5.31 g/cm³. Its acoustic impedance is 11.5 MRayl.", "The three waves' speeds in km/s are 1.44, 0.97 and 0.68 along a; 2.58, 2.30 and 0.97 along b; 3.27, 2.58 and 0.68 along c. Over all directions they range from 0.68 to 3.68.", "Debye temperature: 104 K, from a mean speed of 1.19 km/s, which is over the single crystal's directions and weights the slowest waves most.", "Cahill's model gives 0.23 W/(m K) at 300 K for the conductivity that its lattice would have as a glass, which is roughly the least that it could have.", "Slack's formula gives 1.2 W/(m K) at 300 K, for 4 atoms in the primitive cell and a Grüneisen parameter of 1.34, which is only guessed from Poisson's ratio, 0.21. No scattering of phonons was calculated."]}, "run_times": {"this_calculation": ["PBEsol relaxation in a fixed cell for the elastic constants, 7 runs (4 atoms, 384 k-points): from 5 s (1 step) to 68 s (4 steps) on 4 vCPUs (AMD EPYC), summing to 4.7 min."]}}